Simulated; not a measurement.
{"formula": "Ba3Sb2(PO4)4", "space_group": "C2/c", "property": "band gap", "method": {"name": "HSE06, without phonons or spin–orbit coupling, but for the values that name the coupling", "program": "dft", "known_error": "In our tests on crystals other than halides to which it gave 4 to 6 eV, HSE06 missed 14 measured band gaps by 0.4 eV on average, nearly always too narrow, and 28 edges of absorption by as much, either way."}, "notes": ["HSE06's band edges were sought on its k-mesh, at points where the ground state's bands lie at or near their edges, and where its own levels pointed to a narrower gap. So a place that symmetry doesn't fix is usually taken from those bands, and is only rough.", "The change that spin–orbit coupling makes to the gap is from HSE06 made self-consistent with it.", "Coordinates of k are in the reciprocal axes of the conventional cell."], "values": {"band_gap_eV": 5.47, "gap_type": "indirect", "valence_top_at": "Γ", "conduction_bottom_at": "near k = (0.47, 0, −0.35)", "least_direct_gap_eV": 5.52, "least_direct_gap_at": "Γ", "band_gap_with_spin_orbit_eV": 5.41, "least_direct_gap_with_spin_orbit_eV": 5.47}, "structure": {"cell": {"a": 20.6, "b": 8.521, "c": 8.96, "beta": 108.05}, "sites": [["Ba", "4e", 0, 0.039, 0.25], ["Ba", "8f", 0.2163, 0.0669, 0.7736], ["Sb", "8f", 0.0853, 0.4603, 0.6968], ["P", "8f", 0.1171, 0.2065, 0.0091], ["P", "8f", 0.144, 0.3073, 0.4483], ["O", "8f", 0.0667, 0.3076, 0.3778], ["O", "8f", 0.08, 0.0707, 0.0585], ["O", "8f", 0.0856, 0.3669, 0.0397], ["O", "8f", 0.1028, 0.2034, 0.8282], ["O", "8f", 0.163, 0.3615, 0.6255], ["O", "8f", 0.169, 0.4443, 0.359], ["O", "8f", 0.1807, 0.1559, 0.446], ["O", "8f", 0.1938, 0.2018, 0.0918]], "relaxed_in": "r²SCAN", "starting_structure": "a calculated one from the Open Quantum Materials Database"}, "ground_state": {"method": "r²SCAN", "program": "dft", "energy_above_hull_meV_per_atom": 0, "band_gap_eV": 4.58, "band_gap_with_spin_orbit_eV": 4.53, "magnetic_order": "none"}, "notes_on_the_results": {"notes": ["At their nearest, the two edges' k-points lie 0.26 Å⁻¹ apart."]}, "run_times": {"this_property": ["HSE06 single point with band energies, 2 runs (50 atoms): 42 s (6 k-points, bands at 1 k-point) and 53 s (9 k-points, bands at 6 k-points) on 16 vCPUs (Intel Xeon).", "HSE06+SOC single point with band energies (50 atoms, 6 k-points, bands at 1 k-point): 2.5 min on 32 vCPUs (Intel Xeon).", "Together these used 1.8 vCPU-hours."]}}